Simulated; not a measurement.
{"formula": "HgCd2AuO4", "space_group": "C2/m", "property": "relaxed structure and formation energy", "method": {"name": "r²SCAN", "program": "dft", "known_error": "On oxides and halides in our tests, it missed measured formation enthalpies by 0.07 eV per atom and volumes by 1% on average. Its competing phases and elements may have used any of our builds. Put on one zero, their energies agreed within 0.13 meV per atom in nine of ten, but about one magnetic run in fifty ended in another state."}, "notes": ["A learned potential took the relaxation's first steps, and DFT finished it. No distortion of lower symmetry was looked for, except any that an order of spins or orbitals brings, so the crystal may be unstable against one.", "The values with spin–orbit coupling rest on a further run, with no atom moved and the spins started along c. All the others leave it out.", "The hull is built from a list of measured and predicted phases of these elements, in the same method. Most of those were relaxed by a learned potential and then loosely by DFT, which in a few left the potential's cell as it was.", "In our tests the cohesive energies of 22 transition metals missed by 0.4 eV per atom on average, and a compound carries its elements' errors in proportion.", "The states at the Fermi level are averaged over about 0.1 eV.", "A label such as O1 counts that element's sites, in the structure's order.", "Our list of phases has no other structure of this formula, so none was compared.", "Without a U, r²SCAN can turn an insulating oxide or halide with moments into a metal.", "r²SCAN can give a metal moments that are too large, or that the real one lacks, and can choose the wrong order."], "caution": "Some of these results are doubtful; see the notes after them.", "structure": {"cell": {"a": 12.531, "b": 3.464, "c": 5.929, "beta": 99.09}, "sites": [["Hg", "2a", 0, 0, 0], ["Cd", "4i", 0.2489, 0, 0.75], ["Au", "2d", 0, 0.5, 0.5], ["O", "4i", 0.1603, 0, 0.0555], ["O", "4i", 0.3431, 0, 0.4484]], "relaxed_in": "r²SCAN", "before_relaxation": {"source": "a calculated one from the Alexandria database", "space_group": "C2/m", "cell": {"a": 12.689, "b": 3.539, "c": 6.058, "beta": 99.36}, "sites": [["Hg", "2a", 0, 0, 0], ["Cd", "4i", 0.2487, 0, 0.7492], ["Au", "2d", 0, 0.5, 0.5], ["O", "4i", 0.1616, 0, 0.0553], ["O", "4i", 0.3424, 0, 0.4483]]}}, "values": {"formation_energy_eV_per_atom": -0.74, "energy_above_hull_meV_per_atom": 68, "cohesive_energy_eV_per_atom": 2.91, "band_gap_eV": 0.0, "states_at_fermi_level_per_eV_per_atom": 0.27, "unenhanced_sommerfeld_coefficient_mJ_per_K2_per_mol_of_atoms": 0.64, "density_g_per_cm3": 8.97, "volume_Å3_per_atom": 15.89, "magnetic_order": "antiferromagnetic", "kind_of_order_is_decided_in_this_method": false, "net_moment_μB_per_formula_unit": 0.0, "formation_energy_with_spin_orbit_eV_per_atom": -0.747, "band_gap_with_spin_orbit_eV": 0.0, "states_at_fermi_level_with_spin_orbit_per_eV_per_atom": 0.3, "dimensions_of_bonding": 3, "is_polar": false, "nearest_neighbours_Å": {"Au–O": 1.94, "Hg–O": 1.98, "Cd–O": 2.27}, "neighbours": {"Hg": "2 O at 1.98 Å (180° apart)", "Cd": "6 O at 2.27 to 2.30 Å [CdO₆ octahedron, angles 82 to 99°]", "Au": "2 O at 1.94 Å (180° apart)", "O1": "1 Hg at 1.98 Å and 3 Cd (1 at 2.27 and 2 at 2.28 Å)", "O2": "1 Au at 1.94 Å and 3 Cd (1 at 2.29 and 2 at 2.30 Å)"}, "shortest_distances_of_other_pairs_Å": {"Cd–Cd": 3.43, "Hg–Au": 3.43, "Hg–Hg": 3.46, "Au–Au": 3.46, "Hg–Cd": 3.66, "Cd–Au": 3.67}, "lowest_mixture_of_other_formulas": [{"formula": "HgCdO2", "space_group": "C2/m", "share_of_atoms": 0.5, "formation_energy_eV_per_atom": -0.853, "structure_is_from": "the Materials Project"}, {"formula": "CdAu2O4", "space_group": "I4_1/a", "share_of_atoms": 0.292, "formation_energy_eV_per_atom": -0.587, "structure_is_by_analogy": true}, {"formula": "CdO", "space_group": "Fm-3m", "share_of_atoms": 0.167, "formation_energy_eV_per_atom": -1.257, "structure_is_from": "the Materials Project"}, {"formula": "Au", "share_of_atoms": 0.042}], "energy_above_that_mixture_meV_per_atom": 68}, "notes_on_the_results": {"notes": ["Through its 6 O, Cd shares edges with 6 Cd. That count leaves out Hg and Au.", "The formation energy is relative to solid Hg, hcp Cd, fcc Au and O₂ molecules.", "The magnetic order is undecided, since the lowest states are too close to rank with confidence.", "It has no gap, as the valence and conduction bands overlap, by at least 0.36 eV.", "With spin–orbit coupling it has no gap, as the valence and conduction bands overlap by at least 0.29 eV. Without it there is none, as they overlap by at least 0.36 eV. The two overlaps come from different k-points, so a change in them needn't all be the coupling's."]}, "run_times": {"relaxation_and_ground_state": ["The learned potential PET-MAD, first guess at the structure, which DFT may not use (8 atoms): 8 s on 4 vCPUs (AMD EPYC).", "r²SCAN single point, 7 runs (8 atoms): from 11 s (240 k-points, spin-polarised, light settings) to 38 s (288 k-points, spin-polarised, light settings) on 4 vCPUs (Intel Xeon), summing to 2.3 min.", "r²SCAN single point, 10 runs (spin-polarised): from 8 s (16 atoms, 120 k-points, light settings) to 75 s (16 atoms, 432 k-points) on 16 vCPUs (Intel Xeon), summing to 3.9 min.", "r²SCAN relaxation (8 atoms, 360 k-points, spin-polarised, 5 steps): 14 s on 16 vCPUs (Intel Xeon).", "r²SCAN single point with band energies, 3 runs (16 atoms, 432 k-points, spin-polarised): from 28 s (bands at 17 k-points) to 39 s (bands at 262 k-points) on 16 vCPUs (Intel Xeon), summing to 1.7 min.", "r²SCAN single point with density of states (16 atoms, 90 k-points, 720-point k-mesh for the density of states, spin-polarised): 38 s on 16 vCPUs (Intel Xeon).", "r²SCAN+SOC single point with density of states (16 atoms, 90 k-points, 720-point k-mesh for the density of states): 2.4 min on 16 vCPUs (Intel Xeon).", "r²SCAN+SOC single point with band energies (16 atoms, 90 k-points, bands at 13 k-points): 71 s on 16 vCPUs (Intel Xeon).", "Together these used 2.8 vCPU-hours."]}}